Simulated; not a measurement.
{"formula": "Os", "space_group": "P6_3/mmc", "property": "the elastic constants, and the bulk, shear and Young's moduli", "method": {"name": "small strains, starting from the crystal as relaxed in r²SCAN+D4", "program": "our DFT code", "run_in": "r²SCAN+D4", "as_run": ["Our DFT code strained the relaxed crystal, in r²SCAN+D4."], "in_general": "The cell is strained slightly along each independent direction, its atoms are relaxed, and the elastic constants are read from the stresses, in the ground state's own method and magnetic order. The moduli are Hill's means for a dense polycrystal at 0 K. They say how a perfect crystal gives at first, and nothing of when it yields or breaks. Our DFT code, VASP or ABINIT gives the forces and stresses, and our own scripts fit the constants to them. Outside our DFT code they also relax the atoms, and they correct VASP's stress for its cutoff."}, "notes": ["Our DFT code strained the relaxed crystal, in r²SCAN+D4."], "structure": {"cell": {"a": 2.733, "c": 4.311}, "sites": [["Os", "2c", "1/3", "2/3", 0.25]], "relaxed_in": "r²SCAN+D4", "starting_structure": "a measured one from the Crystallography Open Database"}, "values": {"bulk_modulus_in_GPa": 437, "shear_modulus_in_GPa": 285, "Young's_modulus_in_GPa": 703}, "notes_on_the_results": {"notes": ["Elastic constants in GPa (atoms relaxed under strains of about 2%, x along a and y in the plane of a and b): C₁₁ = 800, C₁₂ = 244, C₁₃ = 238, C₃₃ = 902, C₄₄ = 278.", "A polycrystal, by Hill's mean: bulk modulus 437 GPa, shear modulus 285 GPa, Young's modulus 703 GPa, Poisson's ratio 0.23.", "A scan of these strained cells with the program dftd4 found no sharp step in D4."]}, "run_times": {"this_calculation": ["Our DFT code, r²SCAN+D4 relaxation in a fixed cell for the elastic constants, 5 runs (2 atoms, 17,100 k-points): from 4 s (1 step) to 38 s (3 steps) on 16 vCPUs, summing to 89 s.", "dftd4, D4 dispersion coefficients under strain (2 atoms): 1 s on 4 vCPUs (Intel Xeon).", "Together these used 24 vCPU-minutes."]}}